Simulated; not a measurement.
{"formula": "Sr2Mn2SnO8", "space_group": "C2/m", "property": "Bader charges", "method": {"name": "r²SCAN+U (U = 1.7 eV on Mn), with Bader's analysis of the density", "program": "our DFT code", "known_error": "In our tests on over 100 crystals, our DFT code's and VASP's mean charges of an element differed by 0.01 e in the median, and by about 0.3 e at most, in perchlorates, where our DFT code's match a calculation with all the electrons."}, "notes": ["Sites are numbered by element in the order of the structure's list, and are given only where an element's atoms differ by 0.05 e or more.", "A Bader charge is not an oxidation state: in a salt it's usually smaller, and in an alloy it also counts how the atoms share the space.", "Our own script averages the atoms' charges, and gives any maximum of the density on a bond between two like atoms of a non-metal or metalloid to those atoms.", "The values leave out spin–orbit coupling.", "The remaining notes are on the crystal's structure and ground state.", "In our tests on oxides, the gap in r²SCAN with a U missed measured ones by 0.5 eV on average, and was about as often too wide as too narrow.", "r²SCAN+U can choose the wrong magnetic order, or give one to a crystal that really has none."], "values": {"mean_charges_e": {"Sr": 1.64, "Mn": 1.99, "Sn": 2.52, "O": -1.22}, "charges_of_unlike_sites_e": {"O1": -1.26, "O2": -1.1, "O3": -1.27}, "mean_basin_volumes_Å3": {"Sr": 17.6, "Mn": 7.0, "Sn": 10.4, "O": 14.3}}, "structure": {"cell": {"a": 11.716, "b": 5.927, "c": 5.321, "beta": 109.77}, "sites": [["Sr", "4i", 0.2775, 0, 0.3213], ["Mn", "4g", 0, 0.2605, 0], ["Sn", "2c", 0, 0, 0.5], ["O", "4i", 0.0936, 0, 0.9122], ["O", "4i", 0.405, 0, 0.0445], ["O", "8j", 0.0973, 0.2323, 0.368]], "relaxed_in": "r²SCAN+U (U = 1.7 eV on Mn)", "starting_structure": "a calculated one from the Open Quantum Materials Database"}, "ground_state": {"method": "r²SCAN+U", "program": "our DFT code", "energy_above_hull_meV_per_atom": 53, "magnetic_order": "antiferromagnetic"}, "run_times": {"this_property": ["Our DFT code, r²SCAN+U single point with Bader charges (26 atoms, 120 k-points, spin-polarised): 28 s on 16 vCPUs (AMD EPYC)."]}}